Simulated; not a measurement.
{"formula": "Fr2Ga2As2O7", "space_group": "Imm2", "property": "electric field gradients and quadrupole couplings", "method": {"name": "r²SCAN", "program": "dft", "known_error": "In our tests on 74 crystals, 83 quadrupole couplings of various elements lay typically 10% from the measured ones, and within 25% four times in five, though small ones can be far off."}, "notes": ["The gradients are for atoms at rest. Vzz is the tensor's principal value of largest size. A coupling is the size of eQVzz/h, for the isotope's tabulated quadrupole moment Q (Stone, IAEA, INDC(NDS)-0833, 2021). A site's number counts its element's sites in the structure's order.", "We haven't compared a gradient at Fr1 and Fr2 with measurement, so the known error doesn't cover it.", "The values leave out spin–orbit coupling.", "The remaining notes are on the crystal's structure and ground state.", "Nearly all the compounds of Fr from which the hull is built are copies of like elements' compounds, so a missing competing phase is likelier than usual.", "The gap in r²SCAN is typically 20 to 30% too narrow, by our tests."], "values": {"sites": {"Fr1": {"Vzz_1e21_V_per_m2": 23.4, "asymmetry": 0.21}, "Fr2": {"Vzz_1e21_V_per_m2": 32.5, "asymmetry": 0.49}, "Ga": {"Vzz_1e21_V_per_m2": -2.57, "asymmetry": 0.05, "isotope": "69Ga", "quadrupole_coupling_size_MHz": 10.6, "highest_NQR_line_MHz": 5.32}, "As": {"Vzz_1e21_V_per_m2": -24.1, "asymmetry": 0.04, "Vzz_axis": "at 59° to its shortest bond (to O)", "isotope": "75As", "quadrupole_coupling_size_MHz": 181, "highest_NQR_line_MHz": 90.8}, "O1": {"Vzz_1e21_V_per_m2": 9.36, "asymmetry": 0.3, "isotope": "17O", "quadrupole_coupling_size_MHz": 5.79, "highest_NQR_line_MHz": 1.71}, "O2": {"Vzz_1e21_V_per_m2": 10.1, "asymmetry": 0.52, "isotope": "17O", "quadrupole_coupling_size_MHz": 6.27, "highest_NQR_line_MHz": 1.8}, "O3": {"Vzz_1e21_V_per_m2": 10.2, "asymmetry": 0.47, "isotope": "17O", "quadrupole_coupling_size_MHz": 6.32, "highest_NQR_line_MHz": 1.82}}}, "structure": {"cell": {"a": 5.577, "b": 10.376, "c": 9.023}, "sites": [["Fr", "2a", 0, 0, 0], ["Fr", "2b", 0, 0.5, 0.1458], ["Ga", "4d", 0, 0.1616, 0.4073], ["As", "4d", 0, 0.294, 0.7292], ["O", "2a", 0, 0, 0.334], ["O", "4d", 0, 0.1574, 0.6121], ["O", "8e", 0.2382, 0.2426, 0.8453]], "relaxed_in": "r²SCAN", "starting_structure": "a guess, made by putting other elements into another crystal's structure, with its cell estimated from like compounds, by learned potentials and a fit to DFT's volumes"}, "ground_state": {"method": "r²SCAN", "program": "dft", "energy_above_hull_meV_per_atom": 0, "magnetic_order": "none"}, "notes_on_the_results": {"notes": ["Among the atoms of As, Vzz lies along 2 different directions.", "By Löwdin's projections, As's p orbital along the axis of Vzz holds 1.03 electrons, and the two across it 0.60 each on average. These counts move charge from anions to cations, so they compare only between sites with like neighbours, and to about 0.03 electron. In our tests such counts followed large changes of a gradient, but not always those of about 10%."]}, "run_times": {"this_property": ["r²SCAN single point with electric field gradients (13 atoms, 160 k-points): 50 s on 4 vCPUs (Intel Xeon).", "r²SCAN single point (13 atoms, 160 k-points): 72 s on 4 vCPUs (Intel Xeon).", "Together these used 8.1 vCPU-minutes."]}}